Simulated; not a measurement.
{"formula": "NbPdS2", "space_group": "P6_3/mmc", "property": "optical response and colour of a metal", "method": {"name": "r²SCAN", "program": "dft", "known_error": "In our tests on 21 metals, its reflectance near 633 nm missed the measured one by 4 percentage points in the median, but by 19 to 28 in copper, TiN and AuAl₂, and in an earlier test by 38 in VN."}, "notes": ["The spectrum is that of independent particles, without local fields or spin–orbit coupling. The free electrons' damping isn't calculated, but taken as 0.1 eV. The transitions between bands are smeared by 0.1 eV, and their lifetimes, which would smooth peaks and dips, are left out.", "A reflectance is a flat surface's at normal incidence, and the colour is that of its mirror reflection in daylight. They and ε are means over polarisations. The film is free-standing and has that mean ε, and the sunlight is AM1.5G. The sphere is far smaller than the wavelength, and a value for a range is a mean over photon energy. The dip is the lowest clear local minimum from 390 to 750 nm, and its place is only rough.", "The lowest plasmon is taken as the first energy at which ε₁ rises through zero with an ε₂ under 2, or under 5 if that zero is sharp. The strongest peak of energy loss can lie far higher. Over 8 eV ε₁ often grazes zero, so the plasmon can be many eV wide, and another zero could have counted. Its energy hasn't been tested against measurement."], "values": {"unscreened_plasma_energy_of_free_electrons_eV": 2.97, "least_unscreened_plasma_energy_over_polarisations_eV": 2.19, "polarisation_of_plasmon_and_onset": "across c", "lowest_plasmon_eV": 20.34, "interband_onset_eV": null, "reflectance_percent": {"450 nm": 31, "550 nm": 33, "633 nm": 37, "650 nm": 38}, "permittivity_at_633_nm": {"ε1": 4.4, "ε2": 9.0}, "dip_in_reflectance": {"wavelength_nm": 470, "reflectance_percent": 31}, "interband_ε2": {"0.5 eV": 30, "0.75 eV": 17, "1 eV": 8.6, "1.25 eV": 9.1, "1.5 eV": 13, "2 eV": 8.6, "3 eV": 9.0, "5 eV": 11}, "colour_CIELAB": {"L*": 64, "a*": 3, "b*": 2, "C*": 4}, "sunlight_absorbed_by_an_opaque_piece_percent": 60, "daylight_through_a_10_nm_film_percent": 48, "width_of_hyperbolic_range_eV": 0.0, "absorption_of_a_small_sphere_in_water_um2_per_um3": {"400 to 700 nm": 13, "700 to 1350 nm": 7.7}, "mean_interband_ε2_from_800_to_2500_nm": 14}, "structure": {"cell": {"a": 3.277, "c": 15.456}, "sites": [["Pd", "2a", 0, 0, 0], ["Nb", "2c", "1/3", "2/3", 0.25], ["S", "4e", 0, 0, 0.148]], "relaxed_in": "r²SCAN", "starting_structure": "a calculated one from the Alexandria database"}, "ground_state": {"method": "r²SCAN", "program": "dft", "energy_above_hull_meV_per_atom": 50, "magnetic_order": "none"}, "notes_on_the_results": {"notes": ["The free electrons' plasma energy is 2.97 eV (3.3 across c and 2.2 along c). The plasmon is given for light polarised across c, where the crystal conducts best. That polarisation's ε₁ first rises through zero at 0.98 eV, but with an ε₂ of 8.3 that is too damped to count as a plasmon. The lowest zero that is sharp, or has little loss, is the plasmon at 20.34 eV.", "Up to 8 eV, the mean ε₂ of the transitions between bands has local peaks of 13 at 1.5 eV, 12 at 3.9 eV and 13 at 5.2 eV. For light polarised across c, the ε₂ of the transitions between bands is already over 1 at 0.3 eV, the lowest energy that is looked at, so no onset is given. A clear window, in which it stays under 1 just above the plasmon, is looked for only where the plasmon lies under 5 eV.", "At 633 nm, depending on the polarisation, it reflects 39% across c and 31% along c, a contrast of 8 points.", "Between 0.5 and 5 eV, a small sphere of it in water absorbs with its most prominent peak at 4.44 eV, where its cross-section for each volume is 39 μm² per μm³ and ε is 1.5 + 7.1i for the polarisation that absorbs most. The sphere's plasmon needs ε₁ near −3.5 and a small ε₂.", "From 6.90 eV to 8 eV, the highest that is looked at, ε₁ is negative for one polarisation and positive for another, and that is the widest of several such stretches. But to count as hyperbolic it has to be larger in size than ε₂ in both, and no such range is 0.05 eV wide. Within that stretch it comes nearest at 7.16 eV, where ε is 0.63 + 4.4i across c and −1.6 + 4.7i along c."]}, "run_times": {"this_property": ["r²SCAN single point with independent-particle optics (8 atoms, 507 k-points, 107 bands, k·p interpolation between the k-points): 45 s on 4 vCPUs (AMD EPYC)."]}}